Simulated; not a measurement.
{"material": "amorphous SiO₂/largely crystalline HfO₂ with an oxide layer of 50% Dy and 50% Li", "family": "dipole layers between amorphous silica and largely crystalline hafnia", "design": {"dopant": "Li", "codopant": "Dy", "share": 50}, "added_cations_1e14_per_cm2": {"Dy": 3.63, "Li": 3.63}, "method": "Learned potentials made this structure. NEP89 quenched the two films, and PET-MAD relaxed them, and then, with every mass set to 25 u, melted the middle of the stack at 5000 K, held it at 3200 K for 4.5 ps, cooled it to 1400 K in 9 ps and then to 100 K, and relaxed it. r²SCAN in our DFT code at 500 eV (PAW, Γ point, dipole correction) then relaxed it for up to 12 steps, towards 0.12 eV/Å. Atoms tagged 0 stayed where the potentials put them, and those tagged 2 moved as one body. The undoped stacks' and crystalline oxides' values were calculated beforehand in our DFT code, with the same PAW files. A threshold shift is the vacuum step of a blank, which is the same stack with a layer of HfO₂, less this stack's. The learned potential is poor for open 4f shells, so it melted Y in place of Dy, and only the DFT relaxation tells the two apart. There Dy is trivalent, with its 4f electrons held in the core, so their levels are left out of the gap.", "check_against_measurements": "This method missed its check: for six elements, differences between mean shifts were 0.32 V off, where 0.25 was allowed and predicting no change gives 0.44. That supports a large change's direction, and not its size. The other quantities are unchecked. Measured with Dy alone, in other stacks: about −0.25 V from a 1 nm cap, of which an unknown share reached the interface (Van Elshocht et al., Journal of Vacuum Science and Technology B 27, 209, 2009). No measured shift was compared for Li.", "limits": "There is no silicon channel, gate metal or fixed charge, and the layer was put at the interface by hand. The potentials have no explicit long-range electrostatics. PET-MAD's energies favour large dipoles more than r²SCAN's do, so it probably exaggerates differences between layers. The slab's free faces can set its gap. The melt's height is fixed by an assumed volume for each oxide, which the added thickness mostly repeats.", "note": "This is one small glass. Its step scatters from glass to glass by 0.6 to 1.2 V, depending on the layer, so only the mean of many is a prediction. A state's shares are as our DFT code divides it among the atoms, and another division would give other shares.", "caution": "Some of these results are doubtful; see the notes after them.", "zero_of_the_shifts": "The blank only adds HfO₂ to HfO₂, which should shift nothing, yet its vacuum step lies 0.26 ± 0.05 V from that of the stack with no layer, for an unknown cause. So the zero of these shifts is unsure by about that much, and those from the blank were mostly more negative than the measured ones.", "threshold_shift_of_all_cells_V": {"mean": -0.614, "standard_error": 0.071, "cells": 128, "mean_from_the_stack_with_no_layer": -0.349}, "r2SCAN": {"vacuum_step_hafnia_less_silica_eV": -1.087, "slab_gap_eV": 4.561, "highest_filled_state_shares": {"O": 0.96, "Si": 0.0, "Hf": 0.04, "Li": 0.0, "Dy": 0.0}, "lowest_empty_state_shares": {"O": 0.4, "Si": 0.0, "Hf": 0.6, "Li": 0.0, "Dy": 0.0}, "threshold_shift_V": -0.341, "largest_force_left_eV_per_angstrom": 0.067, "dopants": {"Dy": {"effective_coordination_number": 5.73, "oxygen_bond_angstrom": 2.291, "share_of_its_oxygens_on_Si": 0.39, "share_of_its_oxygens_on_Hf": 0.67}, "Li": {"effective_coordination_number": 2.95, "oxygen_bond_angstrom": 1.971, "share_of_its_oxygens_on_Si": 0.83, "share_of_its_oxygens_on_Hf": 0.25}}, "Si_O_Si_bridges": 44, "oxygens_on_one_Si": 9, "O_O_bonds": 0}, "structure_from_the_learned_potentials": {"cell_angstrom": [10.5, 10.5, 28.0], "elements": "O Si Si Si O O O Si O O O Si Si O Si O Si Si Si O Si O O Si O O O Si Si O O O O O Si O O Si O O Si O O O O Si O O Si O O O O Si O Si O O O Si Si O O Si O O O O O O O O O O O O O O O Hf O O O Hf O O O Hf O O Hf O Hf O O O O Hf O O O Hf O O Hf O O Hf Hf Hf O O O Hf O Hf O O O O O Hf Hf Hf Hf O O O Hf Hf O O Hf O O O Hf Hf Hf O Hf O O O O Li O O O O Dy Li Dy Li Dy Dy O O O Li", "tags": "0011110000011011100100011010011000111010011111001101010011111000110111101221211111121212122121112112222112212112212122121212211112221222112122211111111111111111", "positions_angstrom": [[3.377, 3.662, 5.748], [4.443, 4.417, 6.732], [6.94, 6.319, 8.926], [3.516, 8.84, 14.778], [8.452, 5.058, 11.432], [1.378, 6.167, 11.5], [4.053, 10.207, 8.197], [3.452, 9.07, 7.194], [10.32, 10.194, 5.562], [0.429, 7.787, 6.845], [9.6, 4.135, 7.06], [3.026, 9.302, 11.861], [4.688, 0.209, 9.631], [0.727, 4.237, 5.104], [3.637, 3.452, 12.134], [3.658, 9.673, 13.351], [0.553, 7.525, 11.178], [1.226, 7.245, 8.193], [0.24, 4.218, 8.178], [3.421, 5.026, 12.645], [5.361, 7.169, 6.676], [0.87, 9.965, 8.017], [9.397, 2.346, 5.071], [8.147, 6.653, 11.631], [0.91, 1.347, 9.728], [4.699, 8.564, 6.29], [9.033, 0.229, 9.497], [9.644, 3.925, 5.473], [10.428, 0.563, 8.692], [1.385, 8.734, 11.896], [8.097, 0.35, 11.946], [4.219, 6.012, 6.609], [7.773, 5.666, 7.704], [6.551, 6.678, 5.684], [2.264, 1.547, 10.595], [4.774, 3.536, 10.97], [10.128, 3.902, 9.636], [0.819, 9.331, 6.516], [8.102, 2.533, 10.506], [2.749, 7.837, 8.032], [1.814, 3.294, 5.951], [7.646, 7.137, 10.118], [2.272, 0.351, 11.678], [1.603, 9.039, 18.612], [3.695, 1.475, 9.832], [2.992, 6.163, 11.539], [6.019, 4.172, 6.339], [0.948, 5.666, 8.29], [7.846, 0.93, 10.436], [6.311, 0.561, 9.83], [9.992, 1.498, 7.438], [9.583, 7.443, 11.818], [1.41, 1.772, 5.541], [4.639, 4.521, 9.695], [2.364, 9.515, 6.066], [7.235, 5.285, 6.194], [3.594, 7.625, 11.844], [2.27, 2.979, 11.359], [0.578, 7.811, 9.584], [9.22, 3.666, 10.998], [8.31, 0.404, 13.604], [4.112, 3.984, 8.257], [5.928, 7.349, 8.204], [10.37, 1.303, 5.857], [6.123, 5.103, 9.574], [10.052, 3.211, 12.285], [1.483, 3.366, 7.549], [7.066, 7.118, 12.729], [4.327, 9.61, 10.789], [7.234, 9.895, 14.227], [3.586, 5.687, 10.113], [8.346, 4.826, 5.078], [5.233, 1.61, 15.488], [3.347, 5.243, 21.112], [10.345, 10.492, 21.109], [8.608, 1.265, 19.297], [6.845, 7.771, 20.921], [6.91, 4.322, 17.407], [8.686, 3.758, 19.043], [3.234, 7.957, 18.822], [5.13, 6.62, 19.26], [10.374, 6.593, 17.144], [1.312, 1.747, 15.009], [10.346, 3.769, 22.497], [9.959, 9.28, 16.889], [8.594, 2.476, 22.869], [10.058, 1.317, 17.06], [1.596, 1.106, 21.391], [3.414, 1.286, 17.251], [5.095, 7.728, 22.877], [3.347, 3.768, 22.494], [7.048, 1.578, 17.261], [5.098, 1.105, 21.391], [1.692, 4.655, 15.267], [1.554, 6.525, 19.236], [4.653, 9.516, 15.717], [3.344, 2.517, 20.908], [8.532, 10.498, 17.669], [5.205, 1.322, 19.182], [1.6, 4.916, 22.928], [3.346, 10.49, 21.105], [8.596, 6.361, 21.408], [1.595, 2.475, 22.862], [4.913, 4.482, 15.632], [1.625, 5.472, 17.084], [8.596, 10.172, 22.925], [10.347, 5.245, 21.116], [6.719, 7.968, 18.667], [10.345, 9.025, 22.504], [0.563, 10.485, 15.622], [3.342, 6.657, 17.224], [5.096, 2.474, 22.863], [10.338, 2.521, 20.91], [8.885, 5.131, 17.546], [5.096, 4.915, 22.927], [10.387, 7.986, 18.66], [10.337, 7.772, 20.922], [8.593, 7.729, 22.883], [8.818, 4.366, 15.631], [6.845, 2.519, 20.909], [6.438, 6.848, 16.961], [8.595, 1.108, 21.394], [6.862, 2.838, 18.879], [5.098, 6.357, 21.405], [6.847, 3.768, 22.496], [8.57, 9.061, 19.053], [4.876, 9.131, 18.532], [3.03, 4.022, 17.585], [5.244, 0.351, 17.14], [3.346, 9.024, 22.5], [6.848, 5.244, 21.113], [1.597, 10.171, 22.922], [10.302, 2.442, 18.764], [5.095, 10.17, 22.923], [1.593, 7.729, 22.875], [8.598, 4.917, 22.929], [5.018, 5.313, 17.502], [3.464, 2.493, 18.836], [6.846, 9.023, 22.503], [1.6, 1.716, 19.293], [1.596, 6.358, 21.405], [6.847, 10.49, 21.109], [3.344, 7.768, 20.92], [8.462, 6.555, 19.054], [8.247, 1.922, 14.21], [3.742, 5.638, 14.504], [6.929, 9.427, 17.056], [9.876, 10.406, 13.974], [2.018, 9.134, 15.311], [5.083, 3.854, 18.985], [3.267, 2.794, 15.501], [0.476, 10.367, 12.366], [10.329, 3.333, 14.409], [5.566, 7.937, 11.68], [6.376, 8.088, 15.044], [6.831, 3.119, 15.484], [4.228, 7.41, 14.555], [0.249, 4.103, 17.743], [4.004, 2.546, 13.367], [4.812, 0.822, 13.807]]}, "structure_after_r2SCAN": {"cell_angstrom": [10.5, 10.5, 28.0], "elements": "O Si Si Si O O O Si O O O Si Si O Si O Si Si Si O Si O O Si O O O Si Si O O O O O Si O O Si O O Si O O O O Si O O Si O O O O Si O Si O O O Si Si O O Si O O O O O O O O O O O O O O O Hf O O O Hf O O O Hf O O Hf O Hf O O O O Hf O O O Hf O O Hf O O Hf Hf Hf O O O Hf O Hf O O O O O Hf Hf Hf Hf O O O Hf Hf O O Hf O O O Hf Hf Hf O Hf O O O O Li O O O O Dy Li Dy Li Dy Dy O O O Li", "tags": "0011110000011011100100011010011000111010011111001101010011111000110111101221211111121212122121112112222112212112212122121212211112221222112122211111111111111111", "positions_angstrom": [[3.377, 3.662, 5.748], [4.443, 4.417, 6.732], [6.938, 6.314, 8.917], [3.451, 8.499, 14.606], [8.444, 4.94, 11.403], [1.349, 6.092, 11.486], [4.053, 10.207, 8.197], [3.452, 9.07, 7.194], [10.32, 10.194, 5.562], [0.429, 7.787, 6.845], [9.6, 4.135, 7.06], [2.997, 9.217, 11.794], [4.684, 0.184, 9.622], [0.727, 4.237, 5.104], [3.664, 3.365, 12.074], [3.618, 9.512, 13.299], [0.527, 7.454, 11.176], [1.226, 7.245, 8.193], [0.24, 4.218, 8.178], [3.422, 4.927, 12.591], [5.361, 7.169, 6.676], [0.87, 9.965, 8.017], [9.397, 2.346, 5.071], [8.143, 6.53, 11.608], [0.886, 1.34, 9.738], [4.699, 8.564, 6.29], [9.029, 0.164, 9.436], [9.644, 3.925, 5.473], [10.428, 0.563, 8.692], [1.353, 8.665, 11.887], [8.021, 0.143, 11.818], [4.219, 6.012, 6.609], [7.773, 5.666, 7.704], [6.551, 6.678, 5.684], [2.253, 1.499, 10.584], [4.808, 3.48, 10.926], [10.115, 3.857, 9.614], [0.819, 9.331, 6.516], [8.076, 2.435, 10.456], [2.749, 7.837, 8.032], [1.814, 3.294, 5.951], [7.668, 7.088, 10.115], [2.255, 0.271, 11.626], [1.517, 8.574, 18.41], [3.684, 1.443, 9.828], [2.961, 6.074, 11.508], [6.019, 4.172, 6.339], [0.948, 5.666, 8.29], [7.825, 0.834, 10.36], [6.297, 0.519, 9.751], [9.992, 1.498, 7.438], [9.562, 7.331, 11.822], [1.41, 1.772, 5.541], [4.646, 4.496, 9.685], [2.364, 9.515, 6.066], [7.235, 5.285, 6.194], [3.551, 7.559, 11.696], [2.266, 2.926, 11.342], [0.557, 7.784, 9.587], [9.2, 3.552, 10.949], [8.214, 0.082, 13.465], [4.112, 3.984, 8.257], [5.928, 7.349, 8.204], [10.37, 1.303, 5.857], [6.113, 5.112, 9.574], [10.022, 3.012, 12.201], [1.483, 3.366, 7.549], [7.023, 6.923, 12.692], [4.335, 9.584, 10.777], [7.089, 9.604, 14.048], [3.539, 5.602, 10.083], [8.346, 4.826, 5.078], [5.133, 1.205, 15.297], [3.249, 4.755, 20.864], [10.248, 10.004, 20.861], [8.526, 0.799, 19.052], [6.748, 7.282, 20.674], [6.807, 3.884, 17.204], [8.588, 3.295, 18.82], [3.16, 7.505, 18.583], [5.029, 6.155, 19.029], [10.265, 6.158, 16.924], [1.249, 1.316, 14.778], [10.249, 3.281, 22.249], [9.897, 8.845, 16.676], [8.497, 1.987, 22.621], [9.97, 0.892, 16.805], [1.498, 0.617, 21.143], [3.308, 0.847, 17.013], [4.998, 7.239, 22.629], [3.249, 3.279, 22.246], [6.982, 1.152, 17.018], [5.0, 0.616, 21.143], [1.606, 4.238, 15.076], [1.474, 6.044, 18.981], [4.557, 9.054, 15.637], [3.247, 2.028, 20.66], [8.447, 10.049, 17.426], [5.111, 0.862, 18.938], [1.502, 4.427, 22.68], [3.248, 10.001, 20.858], [8.499, 5.873, 21.161], [1.498, 1.987, 22.614], [4.801, 4.096, 15.442], [1.524, 5.046, 16.899], [8.499, 9.684, 22.677], [10.249, 4.757, 20.868], [6.623, 7.533, 18.454], [10.248, 8.536, 22.256], [0.494, 10.072, 15.422], [3.259, 6.223, 16.966], [4.999, 1.986, 22.615], [10.241, 2.032, 20.662], [8.777, 4.699, 17.348], [4.999, 4.426, 22.679], [10.29, 7.542, 18.436], [10.24, 7.283, 20.674], [8.496, 7.24, 22.636], [8.691, 4.002, 15.434], [6.747, 2.03, 20.661], [6.372, 6.412, 16.756], [8.498, 0.62, 21.146], [6.769, 2.38, 18.642], [5.001, 5.868, 21.157], [6.75, 3.279, 22.249], [8.48, 8.614, 18.819], [4.807, 8.673, 18.361], [2.908, 3.583, 17.389], [5.169, -0.048, 16.932], [3.249, 8.535, 22.252], [6.751, 4.755, 20.866], [1.5, 9.682, 22.674], [10.202, 1.995, 18.524], [4.998, 9.682, 22.675], [1.496, 7.24, 22.628], [8.5, 4.428, 22.681], [4.931, 4.868, 17.31], [3.351, 2.033, 18.598], [6.749, 8.534, 22.255], [1.494, 1.254, 19.043], [1.499, 5.869, 21.157], [6.75, 10.002, 20.861], [3.246, 7.28, 20.672], [8.382, 6.098, 18.861], [8.195, 1.592, 14.071], [3.631, 5.347, 14.466], [6.839, 8.995, 16.845], [9.762, 10.042, 13.817], [1.934, 8.704, 15.113], [4.98, 3.379, 18.754], [3.166, 2.389, 15.306], [0.451, 10.315, 12.281], [10.251, 2.956, 14.321], [5.542, 7.859, 11.631], [6.302, 7.72, 14.868], [6.705, 2.76, 15.25], [4.176, 7.1, 14.268], [0.14, 3.651, 17.495], [4.066, 2.369, 13.227], [4.82, 0.562, 13.569]]}, "notes_on_the_results": {"known_limit": "Where our DFT code holds a lanthanide's 4f shell in the core, it uses pslibrary's PAW files with an added f projector. That projector was set by agreement with VASP, so a repeat in VASP isn't wholly independent. "}, "run_times": ["melt and quench of 2 cells with the learned potential PET-MAD, 64 runs (160 atoms): 2,082 to 7,195 s each on 4 vCPUs (AMD EPYC, Intel Xeon).", "r²SCAN relaxation in our DFT code, 128 runs (160 atoms): 103 to 866 s each on 16 vCPUs (AMD EPYC, Intel Xeon).", "HSE06 single point in our DFT code, 4 runs (160 atoms): 633 to 886 s each on 16 vCPUs (AMD EPYC, Intel Xeon)."]}